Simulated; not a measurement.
{"material": "amorphous Mg₁O₀.₇₃N₀.₁₈ on GaN", "family": "amorphous insulators on GaN and silicon carbide", "design": {"channel": "GaN", "host": "Mg", "guest": null, "share": 0.3, "nitrogen": 0.2}, "what": "one cell of amorphous Mg₁O₀.₇₃N₀.₁₈", "formula": "Mg71N12O53", "method": "Quenched from the melt with the learned potential PET-MAD, which also gave the vibrations, and relaxed with its cell in r²SCAN (our DFT code). The gap with vibrations is from one snapshot, so its difference from the gap at rest is noisy. A gap is at Γ. It passes over one filled level for every 20 anions, and up to as many empty ones that are spread over fewer than ten atoms. The optical permittivity is from r²SCAN in VASP.", "check_against_measurements": {"summary": "Barriers for holes were compared with 18 photoemission values from three groups, mostly of simple oxides on GaN. A change of insulator within one group's values was 0.63 eV off, against 1.03 eV for predicting no change, but among the metal oxides alone it was hardly better than predicting no change. Barriers for electrons failed the same check (1.6 eV off, no better than no change), and oxynitrides, the interface's own dipole and the other properties are unchecked.", "properties": {"barrier for holes": {"bar": "missed, with an error in a change of 0.63 eV, where 0.5 was allowed and predicting no change gives 1.03", "least_change_taken_as_resolved": "0.65 eV"}}, "failed": {"barrier for electrons": "an error in a change of 1.63 eV, against a bar of 0.50 and 1.60 for predicting no change"}}, "known_limit": "Against 12 measured cases on GaN and SiC, ten of this method's conduction edges were within about 0.8 eV, as often high as low. MgO's was about 3 eV too low, and that of an oxide of Al and Ti 1.5 eV too high. So a change in the barrier for electrons between insulators was no better than predicting none.", "caveats": ["By our own rule, a cell is partly crystallised if its cations' strongest Bragg peak is over half a perfect crystal's. Glassy ones have 0.15 to 0.4 of it, and some lie between.", "The hybrid's gaps of these glasses can miss those of real films by about 2 eV either way. Silica's is 9.9 eV against a measured 8.9 (Afanas'ev and Stesmans, 2000), and MgO's barriers on GaN are 2.3 eV for holes and 0.1 for electrons, against a measured 1.2 and 2.8 (Supardan and colleagues, 2019)."], "quench_ps": 13.8, "partly_crystallised": false, "density_g_cm3": 2.822, "optical_permittivity_zz": 3.355, "gap_ev": {"r2scan": 2.254, "hse06": 2.94, "dielectric_dependent_pbe0": 4.031, "dielectric_dependent_pbe0_with_vibrations": 3.982}, "cations": {"Mg": {"anions_around": 4.296, "median_bond_angstrom": 2.038}}, "largest_force_left_ev_angstrom": 0.047, "structure_from_learned_potential": {"lattice_angstrom": [[11.736, 0.0, 0.0], [0.0, 11.736, 0.0], [0.0, 0.0, 11.736]], "sites_fractional": [["Mg", 0.9476, 0.8935, 0.9534], ["Mg", 0.2496, 0.8526, 0.9128], ["Mg", 0.7233, 0.1181, 0.3748], ["O", 0.6789, 0.1014, 0.5467], ["Mg", 0.667, 0.3529, 0.3494], ["Mg", 0.7845, 0.7494, 0.7758], ["Mg", 0.8738, 0.1828, 0.7969], ["O", 0.5566, 0.3153, 0.0314], ["N", 0.9727, 0.3866, 0.5946], ["O", 0.4022, 0.6634, 0.7592], ["Mg", 0.4631, 0.7065, 0.183], ["O", 0.1447, 0.736, 0.4167], ["O", 0.4538, 0.5133, 0.0056], ["Mg", 0.4566, 0.2157, 0.2428], ["Mg", 0.6933, 0.9406, 0.588], ["Mg", 0.6044, 0.1584, 0.7184], ["O", 0.9408, 0.296, 0.1075], ["Mg", 0.5486, 0.7879, 0.5073], ["Mg", 0.6344, 0.7676, 0.9862], ["O", 0.3377, 0.9299, 0.7818], ["Mg", 0.7169, 0.5801, 0.1962], ["Mg", 0.1132, 0.9022, 0.4731], ["N", 0.4376, 0.1992, 0.6585], ["Mg", 0.0441, 0.6915, 0.0424], ["O", 0.7451, 0.253, 0.7225], ["Mg", 0.9275, 0.5482, 0.6535], ["Mg", 0.3919, 0.0938, 0.8131], ["Mg", 0.1963, 0.2641, 0.8541], ["O", 0.0588, 0.2057, 0.3217], ["Mg", 0.7241, 0.0148, 0.9212], ["O", 0.4114, 0.0557, 0.4107], ["O", 0.713, 0.8042, 0.4815], ["O", 0.8993, 0.6324, 0.5051], ["O", 0.5321, 0.9153, 0.6121], ["Mg", 0.5752, 0.4725, 0.5739], ["O", 0.7277, 0.894, 0.0479], ["O", 0.5598, 0.5903, 0.2402], ["O", 0.9345, 0.1192, 0.6476], ["Mg", 0.9389, 0.605, 0.333], ["Mg", 0.1228, 0.6851, 0.5738], ["O", 0.9862, 0.5209, 0.99], ["Mg", 0.2739, 0.1633, 0.6124], ["O", 0.6742, 0.9723, 0.3042], ["Mg", 0.1817, 0.5942, 0.34], ["O", 0.8598, 0.1003, 0.2323], ["N", 0.0711, 0.6264, 0.2096], ["Mg", 0.4388, 0.5275, 0.3342], ["Mg", 0.9385, 0.365, 0.9549], ["O", 0.4732, 0.7682, 0.0258], ["O", 0.8103, 0.699, 0.2707], ["Mg", 0.516, 0.153, 0.5], ["Mg", 0.0774, 0.3409, 0.4292], ["O", 0.3392, 0.2088, 0.9374], ["Mg", 0.3961, 0.6518, 0.932], ["O", 0.0974, 0.9095, 0.8574], ["Mg", 0.1334, 0.9526, 0.1226], ["Mg", 0.5088, 0.891, 0.7775], ["Mg", 0.2985, 0.8054, 0.3374], ["O", 0.28, 0.9532, 0.0402], ["Mg", 0.1441, 0.497, 0.9346], ["Mg", 0.2744, 0.3657, 0.2369], ["Mg", 0.0258, 0.4648, 0.1577], ["O", 0.2817, 0.1957, 0.2197], ["Mg", 0.9422, 0.9674, 0.7146], ["O", 0.4801, 0.0766, 0.1379], ["N", 0.5637, 0.0503, 0.8548], ["O", 0.7382, 0.6476, 0.0434], ["Mg", 0.1124, 0.2369, 0.1556], ["N", 0.2123, 0.6688, 0.9494], ["O", 0.434, 0.8548, 0.246], ["Mg", 0.5671, 0.6281, 0.7453], ["Mg", 0.2528, 0.5944, 0.7671], ["O", 0.7725, 0.4075, 0.9294], ["Mg", 0.9031, 0.8056, 0.5416], ["Mg", 0.1856, 0.9542, 0.7043], ["O", 0.4355, 0.3818, 0.2521], ["Mg", 0.3933, 0.6367, 0.5793], ["Mg", 0.2319, 0.5935, 0.1216], ["O", 0.3248, 0.6363, 0.2575], ["N", 0.254, 0.4208, 0.8129], ["O", 0.9388, 0.8951, 0.3978], ["Mg", 0.8314, 0.7738, 0.1146], ["O", 0.7264, 0.1439, 0.0419], ["N", 0.0587, 0.8403, 0.6328], ["O", 0.9509, 0.4341, 0.3232], ["O", 0.0732, 0.5993, 0.7255], ["Mg", 0.9963, 0.038, 0.3122], ["Mg", 0.2521, 0.0787, 0.3488], ["Mg", 0.0514, 0.8003, 0.2708], ["O", 0.178, 0.1277, 0.755], ["O", 0.7044, 0.4103, 0.1976], ["O", 0.206, 0.4335, 0.3693], ["Mg", 0.7826, 0.8506, 0.3431], ["Mg", 0.7263, 0.6364, 0.4908], ["Mg", 0.3022, 0.1149, 0.0711], ["O", 0.1872, 0.2986, 0.5685], ["N", 0.1936, 0.409, 0.0893], ["Mg", 0.7384, 0.4135, 0.7605], ["Mg", 0.8611, 0.417, 0.4664], ["Mg", 0.5377, 0.4461, 0.1425], ["Mg", 0.9038, 0.2678, 0.2742], ["O", 0.2277, 0.014, 0.5457], ["O", 0.0187, 0.2675, 0.8446], ["Mg", 0.4304, 0.9165, 0.0897], ["Mg", 0.5531, 0.1526, 0.9998], ["Mg", 0.7276, 0.3109, 0.0664], ["Mg", 0.0502, 0.2335, 0.6598], ["O", 0.0975, 0.1085, 0.0531], ["O", 0.8162, 0.8727, 0.6737], ["Mg", 0.2901, 0.4186, 0.508], ["O", 0.6254, 0.7661, 0.8217], ["Mg", 0.5797, 0.4351, 0.9185], ["O", 0.5762, 0.6425, 0.5794], ["Mg", 0.4149, 0.3577, 0.7381], ["Mg", 0.0723, 0.0782, 0.8884], ["O", 0.7023, 0.4702, 0.4662], ["Mg", 0.0498, 0.7531, 0.7903], ["Mg", 0.7265, 0.022, 0.1567], ["Mg", 0.345, 0.3788, 0.9881], ["N", 0.9902, 0.8486, 0.1105], ["O", 0.797, 0.5784, 0.753], ["Mg", 0.8121, 0.2059, 0.5754], ["O", 0.3833, 0.7804, 0.4847], ["N", 0.5659, 0.4487, 0.7493], ["Mg", 0.3812, 0.9419, 0.5433], ["O", 0.2399, 0.5614, 0.5905], ["Mg", 0.8387, 0.5786, 0.9267], ["N", 0.1574, 0.9454, 0.299], ["Mg", 0.1309, 0.4427, 0.6686], ["O", 0.8068, 0.2618, 0.4139], ["O", 0.4352, 0.4845, 0.4919], ["N", 0.896, 0.0432, 0.8901], ["Mg", 0.9105, 0.1265, 0.062], ["O", 0.5817, 0.2096, 0.3519], ["O", 0.9131, 0.7409, 0.8904], ["Mg", 0.5101, 0.9898, 0.2945]]}, "structure_after_r2scan": {"lattice_angstrom": [[11.792, 0.069, -0.054], [0.069, 11.654, 0.038], [-0.054, 0.038, 11.739]], "sites_fractional": [["Mg", 0.95, 0.8945, 0.9521], ["Mg", 0.2492, 0.8547, 0.9138], ["Mg", 0.7226, 0.1175, 0.3761], ["O", 0.6791, 0.1003, 0.5471], ["Mg", 0.6694, 0.3533, 0.351], ["Mg", 0.7844, 0.7496, 0.7762], ["Mg", 0.8751, 0.1847, 0.7961], ["O", 0.5577, 0.317, 0.03], ["N", 0.9776, 0.3861, 0.5936], ["O", 0.4001, 0.6638, 0.7573], ["Mg", 0.4606, 0.7059, 0.18], ["O", 0.1437, 0.734, 0.4166], ["O", 0.4524, 0.515, 0.0041], ["Mg", 0.4547, 0.2142, 0.2475], ["Mg", 0.692, 0.9389, 0.5894], ["Mg", 0.604, 0.161, 0.7205], ["O", 0.9422, 0.2953, 0.1088], ["Mg", 0.5486, 0.7872, 0.5048], ["Mg", 0.6334, 0.7675, 0.9861], ["O", 0.3382, 0.9308, 0.7847], ["Mg", 0.7168, 0.5805, 0.197], ["Mg", 0.1148, 0.9, 0.474], ["N", 0.4383, 0.1993, 0.658], ["Mg", 0.0418, 0.6923, 0.0418], ["O", 0.7452, 0.2533, 0.7208], ["Mg", 0.9298, 0.5447, 0.6557], ["Mg", 0.3935, 0.0944, 0.8143], ["Mg", 0.1973, 0.2637, 0.8559], ["O", 0.06, 0.2029, 0.3223], ["Mg", 0.7244, 0.0171, 0.9233], ["O", 0.4107, 0.0594, 0.4085], ["O", 0.7135, 0.8026, 0.4831], ["O", 0.9024, 0.6328, 0.5072], ["O", 0.5312, 0.9148, 0.6106], ["Mg", 0.5741, 0.4717, 0.5735], ["O", 0.7238, 0.8944, 0.0502], ["O", 0.5596, 0.5903, 0.2393], ["O", 0.9362, 0.1188, 0.649], ["Mg", 0.9396, 0.6048, 0.3337], ["Mg", 0.1188, 0.6824, 0.5728], ["O", 0.9856, 0.5205, 0.9886], ["Mg", 0.2755, 0.1631, 0.6132], ["O", 0.6724, 0.9726, 0.3056], ["Mg", 0.1817, 0.5942, 0.3383], ["O", 0.8591, 0.0996, 0.2329], ["N", 0.0697, 0.6261, 0.2085], ["Mg", 0.4391, 0.5281, 0.3322], ["Mg", 0.9389, 0.3638, 0.9561], ["O", 0.4725, 0.7692, 0.0229], ["O", 0.8118, 0.6994, 0.2696], ["Mg", 0.5169, 0.1527, 0.5013], ["Mg", 0.079, 0.3396, 0.4289], ["O", 0.34, 0.2081, 0.9391], ["Mg", 0.3934, 0.6542, 0.9304], ["O", 0.0974, 0.9114, 0.8567], ["Mg", 0.1343, 0.9523, 0.1233], ["Mg", 0.5092, 0.893, 0.777], ["Mg", 0.2973, 0.8071, 0.3341], ["O", 0.2802, 0.9526, 0.0422], ["Mg", 0.1419, 0.4988, 0.9308], ["Mg", 0.2746, 0.3661, 0.2346], ["Mg", 0.0253, 0.4649, 0.1567], ["O", 0.2807, 0.1956, 0.2212], ["Mg", 0.9443, 0.9659, 0.7158], ["O", 0.4796, 0.0777, 0.139], ["N", 0.5642, 0.0512, 0.8562], ["O", 0.7391, 0.647, 0.0433], ["Mg", 0.1117, 0.2367, 0.1563], ["N", 0.21, 0.6707, 0.9476], ["O", 0.4339, 0.8542, 0.2443], ["Mg", 0.5639, 0.6294, 0.7447], ["Mg", 0.2533, 0.5932, 0.7648], ["O", 0.7733, 0.4066, 0.9288], ["Mg", 0.9047, 0.8068, 0.5429], ["Mg", 0.1863, 0.955, 0.7045], ["O", 0.4344, 0.382, 0.2501], ["Mg", 0.3915, 0.638, 0.5771], ["Mg", 0.2292, 0.5927, 0.1193], ["O", 0.3233, 0.6363, 0.2547], ["N", 0.2547, 0.4198, 0.8125], ["O", 0.9377, 0.8951, 0.3982], ["Mg", 0.8314, 0.7753, 0.1146], ["O", 0.7257, 0.1442, 0.0437], ["N", 0.0604, 0.8395, 0.6338], ["O", 0.9508, 0.433, 0.3236], ["O", 0.0745, 0.5965, 0.7267], ["Mg", 0.9961, 0.0362, 0.3117], ["Mg", 0.247, 0.0812, 0.3502], ["Mg", 0.0503, 0.8002, 0.2708], ["O", 0.1788, 0.1291, 0.7541], ["O", 0.7046, 0.4095, 0.1982], ["O", 0.2057, 0.4321, 0.3669], ["Mg", 0.7817, 0.8493, 0.3445], ["Mg", 0.7293, 0.6348, 0.5012], ["Mg", 0.3011, 0.1153, 0.0728], ["O", 0.1907, 0.2985, 0.5664], ["N", 0.1931, 0.4095, 0.0871], ["Mg", 0.7357, 0.414, 0.7606], ["Mg", 0.8636, 0.4147, 0.4676], ["Mg", 0.5374, 0.4453, 0.1421], ["Mg", 0.9043, 0.2668, 0.2751], ["O", 0.2285, 0.0142, 0.5452], ["O", 0.0203, 0.2662, 0.8471], ["Mg", 0.432, 0.9179, 0.0885], ["Mg", 0.5517, 0.1538, 0.0009], ["Mg", 0.7272, 0.3114, 0.066], ["Mg", 0.0517, 0.2324, 0.659], ["O", 0.0997, 0.1089, 0.0535], ["O", 0.8175, 0.8732, 0.6743], ["Mg", 0.2913, 0.4185, 0.5051], ["O", 0.6259, 0.7657, 0.8213], ["Mg", 0.5785, 0.4369, 0.9181], ["O", 0.5755, 0.6422, 0.5795], ["Mg", 0.4139, 0.3585, 0.7373], ["Mg", 0.0709, 0.0816, 0.8888], ["O", 0.7047, 0.4691, 0.4706], ["Mg", 0.0529, 0.7511, 0.7925], ["Mg", 0.725, 0.0227, 0.1586], ["Mg", 0.3441, 0.3808, 0.9867], ["N", 0.9895, 0.8513, 0.1108], ["O", 0.7977, 0.5775, 0.751], ["Mg", 0.8112, 0.2027, 0.5757], ["O", 0.3835, 0.7815, 0.481], ["N", 0.564, 0.4485, 0.7491], ["Mg", 0.3813, 0.9429, 0.5399], ["O", 0.24, 0.5602, 0.5895], ["Mg", 0.8377, 0.5778, 0.9266], ["N", 0.1577, 0.944, 0.2994], ["Mg", 0.1347, 0.4407, 0.6668], ["O", 0.8081, 0.2599, 0.4145], ["O", 0.4349, 0.4853, 0.4898], ["N", 0.8953, 0.0453, 0.8921], ["Mg", 0.9093, 0.125, 0.0634], ["O", 0.5821, 0.2121, 0.3542], ["O", 0.9141, 0.7411, 0.8899], ["Mg", 0.5089, 0.9885, 0.2942]]}, "run_times": ["r²SCAN and HSE06 on the channel's crystal in our DFT code (4 atoms): 11 s on 16 vCPUs (Intel Xeon).", "melt, quench and vibrations of the glass with PET-MAD, 6 runs (136 atoms): 2,658 to 3,147 s each on 4 vCPUs (AMD EPYC).", "r²SCAN relaxation of the glass in our DFT code, 6 runs (136 atoms): 67 to 724 s each on 16 vCPUs (AMD EPYC, Intel Xeon).", "levels of the glass in our DFT code, once with HSE06 and twice with dielectric-dependent PBE0, 6 runs (136 atoms): 313 to 885 s each on 16 vCPUs (AMD EPYC, Intel Xeon).", "melt and quench of the insulator on the channel with PET-MAD, 10 runs (321 atoms): 1,213 to 1,875 s each on 16 vCPUs (AMD EPYC).", "r²SCAN relaxation of the stack in our DFT code, 10 runs (411 atoms): 348 to 1,313 s each on 16 vCPUs (AMD EPYC, Intel Xeon)."]}